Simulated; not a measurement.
{"material": "amorphous Si₈₀Sr₁₂Ca₈ oxide", "nominal_atomic_percent": {"Ca": 2.86, "O": 64.29, "Si": 28.57, "Sr": 4.29}, "how_its_cells_were_made": "The learned potential PET-MAD-S 1.6 cooled 6 melts of about 100 atoms (starting temperature 4100 to 4500 K) at 90 to 99 K/ps, with its pressure corrected to DFT's, to 45% of their starting temperature, and then to 300 K in a few ps. VASP, in r²SCAN+rVV10 without spin, then relaxed each glass's atoms and volume at 0 K. Springs kept the hot anions from pairing. So fast a quench leaves more disorder than a real glass has, and the composition may really crystallise or unmix.", "cell": "Number 4 of 6. One cell's values scatter about the glass's.", "atoms_in_the_cell": {"Ca": 3, "O": 65, "Si": 29, "Sr": 4}, "structure": {"method": "A learned potential's quench, last relaxed in r²SCAN+rVV10 by our DFT code.", "cubic_cell_side_angstrom": 11.183, "positions_angstrom": {"Ca": [[0.01, 5.74, 9.54], [5.1, 6.06, 5.43], [2.36, 7.46, 6.62]], "O": [[9.32, 4.39, 2.96], [9.21, 9.19, 6.21], [3.02, 9.95, 3.15], [6.15, 4.28, 6.33], [9.83, 2.77, 0.98], [0.26, 7.37, 1.97], [4.19, 4.19, 3.95], [8.25, 1.94, 2.79], [8.28, 6.34, 4.34], [4.87, 1.62, 6.47], [1.79, 1.25, 5.43], [7.14, 8.69, 4.72], [8.8, 0.42, 8.1], [7.27, 6.7, 10.35], [9.73, 2.83, 7.55], [1.39, 0.85, 2.82], [9.88, 8.77, 0.41], [5.98, 7.0, 3.29], [9.33, 4.31, 10.11], [3.49, 7.41, 2.5], [0.77, 7.59, 8.23], [5.23, 2.84, 1.84], [3.7, 1.63, 3.65], [2.25, 10.38, 6.93], [3.06, 4.46, 8.99], [0.88, 9.83, 1.52], [8.73, 10.74, 1.7], [6.9, 8.04, 7.24], [2.85, 8.83, 8.99], [5.56, 8.54, 9.46], [6.99, 10.56, 6.49], [5.13, 2.97, 8.63], [6.06, 2.45, 4.38], [6.44, 11.17, 2.89], [0.66, 3.64, 10.51], [7.41, 3.99, 1.26], [1.49, 8.17, 4.22], [3.73, 2.38, 10.73], [0.08, 10.55, 5.45], [0.7, 10.16, 9.54], [4.56, 6.88, 7.45], [7.32, 9.31, 0.01], [2.8, 2.1, 8.02], [5.39, 7.86, 0.77], [10.26, 1.7, 9.85], [3.14, 3.92, 6.28], [0.84, 4.11, 7.43], [10.2, 8.79, 3.83], [0.24, 0.89, 7.6], [3.01, 0.02, 0.82], [2.62, 5.96, 4.93], [9.8, 5.51, 7.74], [6.11, 0.74, 8.58], [8.86, 11.03, 4.28], [5.02, 5.38, 1.67], [4.65, 9.51, 7.28], [3.81, 0.2, 8.91], [4.01, 8.36, 4.96], [5.44, 4.33, 10.65], [1.01, 7.84, 10.76], [9.93, 4.27, 5.46], [1.74, 3.38, 4.0], [7.4, 1.96, 6.58], [10.87, 6.24, 4.21], [8.1, 8.15, 2.25]], "Si": [[9.58, 5.29, 4.27], [6.46, 7.97, 10.7], [6.1, 2.74, 6.0], [4.54, 1.52, 8.11], [4.96, 6.94, 2.0], [10.31, 3.19, 10.65], [0.12, 7.63, 3.55], [9.88, 9.95, 4.92], [7.61, 9.08, 6.23], [5.83, 4.16, 1.03], [2.11, 10.75, 2.03], [3.03, 8.39, 3.71], [3.35, 10.07, 8.11], [8.7, 3.26, 1.99], [1.2, 8.69, 9.32], [4.21, 3.58, 9.83], [8.0, 0.34, 2.94], [2.07, 1.78, 3.94], [2.4, 3.64, 7.69], [10.38, 4.23, 7.03], [5.38, 8.15, 7.91], [2.76, 4.41, 4.77], [4.82, 2.79, 3.42], [7.31, 0.63, 7.5], [0.24, 8.52, 0.83], [8.51, 9.26, 1.11], [10.04, 1.44, 8.28], [7.48, 7.55, 3.6], [1.06, 0.19, 6.41]], "Sr": [[4.99, 10.71, 4.79], [7.53, 4.98, 8.73], [5.22, 0.46, 0.32], [1.63, 1.19, 10.24]]}}, "density": {"method": "The volume that VASP's r²SCAN+rVV10 gave after the learned potential's quench.", "known_error": "It was 4% from the measured density (root mean square) in 45 oxide glasses and dense films.", "g_per_cm3": 2.76}, "thermal_conductivity": {"method": "Calculated by the harmonic theory of Allen and Feldman, in r²SCAN+rVV10 without spin, by our plane-wave PAW DFT code. That relaxed the cell's atoms again at its volume, to 0.003 eV/Å, and found its force constants by perturbation theory, at 500 eV and Γ. They were interpolated to 4×4×4 wavevectors, with the long-ranged forces of the Born charges. A mode's diffusivity sums its couplings to the others by the heat flux, and we gave that sum's delta function a Gaussian's standard deviation of 1.4 meV, which is four spacings of the lower half of the modes. The modes have Bose–Einstein statistics, and the structure is frozen at every temperature. Anharmonicity, the long free paths of sound waves, any electrons' heat and a film's interfaces are left out.", "known_error": "It usually reads low, and it failed its check on films. For about 55 bulk oxide glasses at room temperature, it gave a median 0.8 of the measured value, and 0.65 to 1.1 for eight in ten. About a quarter of those were measured as diffusivities, which we multiplied by our own heat capacities. For 19 oxide and nitride films the median was 0.8 too, but that range was 0.5 to 1.6, and it predicted the changes between one laboratory's films no better than assuming none. In–Zn and In–Ga–Zn oxides read 0.45 to 0.75, and no oxide of Hf or Zr could be checked. Other temperatures are nearly unchecked, and the cold values can be much lower still, as Si₃N₄'s was at 100 K.", "at_300_k_w_per_m_k": 0.831, "along_x_y_and_z_at_300_k_w_per_m_k": [0.842, 0.77, 0.881], "by_temperature_w_per_m_k": {"100 K": 0.418, "150 K": 0.579, "200 K": 0.691, "250 K": 0.771, "300 K": 0.831, "400 K": 0.913, "500 K": 0.965, "600 K": 0.998}}, "dielectric_response": {"method": "Perturbation theory in r²SCAN+rVV10 by our DFT code, on a shifted 2×2×2 mesh, with the ions' part from the harmonic modes at Γ. One soft mode can dominate that part in a cell.", "known_error": "These weren't themselves checked against measurements. In 356 oxide cells both constants were a median 2% above those of a method in VASP, whose static constant erred by about 25% against measured oxides. That one was 1.6 to 1.8 times too high for five of nine films with much La or Zr, and only 0.4 to 0.6 of the four highest measured constants, those of Nb₂O₅, SrTa₂O₆, LaLuO₃ and a bismuth borate.", "electronic_dielectric_constant": 2.43, "static_dielectric_constant": 6.37, "mean_born_charges_e": {"Ca": 2.32, "O": -1.68, "Si": 3.2, "Sr": 2.43}}, "run_times": ["r²SCAN+rVV10 relaxation, perturbation theory with a field and Allen–Feldman sums in our DFT code (101 atoms): 409 s on 16 vCPUs (AMD EPYC)."]}